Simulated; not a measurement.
{"step": "CH3CH2OH* → CH2CH2OH* + H*", "covered_by": "chd*, 3 in the cell, or 1.9 a nm²", "abbreviations": {"chd": "1,3-cyclohexadiene, C6H8"}, "face": "Ru(0001)", "about": "Part of a network of reactions for the thermal atomic layer deposition of Ru on itself. The slab was cut from the crystal at rev-vdW-DF2's lattice (a = 2.711, c = 4.276 Å), and is 6.4 Å thick, with its lowest 50% of atoms held. In rev-vdW-DF2's tests of this slab with Cl, CO and an adatom, a finer k-mesh than the energies' moved an energy of adsorption by up to 0.01 eV (0.5%), a wider cell (where the site was the same) by 0.01 eV (0.6%), and more held layers by 0.07 eV (3.3%), where the percentages are of those energies' mean size.", "method": "Plane-wave PAW DFT in our DFT code. rev-vdW-DF2 made the structures and vibrations, from starts that learned potentials proposed, and r²SCAN+rVV10, optB88-vdW and RPBE are single points on those structures. optB88-vdW is close kin to rev-vdW-DF2, so their agreement shows little. RPBE has no dispersion, so it binds large fragments too weakly, to the slab and to each other. A star marks what is adsorbed. Energies are electronic, with no zero-point energy unless they say so. PET-MAD ran with D3 dispersion. The slab is Ru100, with its lowest 50 atoms held, in a cell of 1.59 nm² by 22.5 Å, with a dipole correction. Its k-mesh is 2×2 shifted for structures and 3×3 shifted for energies, which are extrapolated from a Gaussian smearing of 0.2 eV. Each energy had a search for lower electronic states. rev-vdW-DF2's also tested for a magnet, and the other methods have spin only where it found one. In a bond or a structure the slab's atoms are marked (s) and the layer's (l), and z is from the slab's highest atom under the layer alone. Atoms count as bonded within 1.22 times the sum of their covalent radii plus 0.1 Å, and hollows of different stacking aren't told apart. Wavenumbers are with the slab held still, so by the reduced mass the stretch of a bond to one of its atoms is too low, by up to about half where that atom is much the lighter. The layer is held still too, so the stretch of a heavy atom's bond to one of its light atoms can be several times too low. The layer's copies are spectators, and whatever the equation names is added to them. Every structure has that same count, which stay whole on the slab but are arranged anew, and its energy is taken against the layer alone, as its own search arranged it, which needn't be the lowest way. What is added can squeeze the spectators into the rest of a small cell, which can cost more than on a wide face at this coverage. Only a metal atom that is added, bare or in a complex, may bond to spectators, and not if one of its ligands is their like. Any other bond to one counts as another species, and so as another step. Whether such a layer would form, or last at a process's temperature, isn't tested here. Each reactant and product is at its lowest found, in a cell of its own with the whole layer.", "the_layer_alone_in_rev-vdW-DF2": {"copies_by_their_bonds": {"C to 1 Ru (×3); C to 2 Ru; H to 1 Ru": 3}}, "search": "The learned potential PET-MAD began 18 scans and 40 guesses with the bonds half made, tried tops in 64 further arrangements of the spectators, and refined the lowest. DFT tried 3 of its lowest paths, and a lower one may exist. Moves between sites, of the spectators too, are taken to be faster than the step.", "known_errors": ["Against 15 barriers of small molecules on Ru, Rh, Ir and NiAl, derived from measurements (three are those of functionals that match molecular beams, one of them RPBE), the mean absolute error was 0.41 eV (46% of the mean size) in rev-vdW-DF2, 0.50 (55%) in r²SCAN+rVV10, 0.35 (39%) in optB88-vdW and 0.16 (18%) in RPBE. On average rev-vdW-DF2 put the 7 from the gas 0.56 eV (77%) too low, the 5 splittings on the surface 0.29 eV (31%) too low and the 3 recombinations 0.28 eV (22%) too high. In rev-vdW-DF2, 29 differences between them of over 0.2 eV (0.87 on average) were 58% off, and 86% had the right sign. So rev-vdW-DF2 missed our pass mark (0.2 eV and 25%, with differences under 50% off and 85% right in sign). RPBE met it. Trends between faces are barely tested. No measured case had a halogen, a precursor or a large ligand, or was on Mo or a silicide.", "That check is of clean faces. Among spectators only two values were checked, water's binding among O on Ru and CO's barrier to burning among O on Rh (with 0.44 of a layer, against the measured 0.5), and the mean absolute error was 0.18 eV (20% of the mean size) in rev-vdW-DF2, 0.33 (37%) in r²SCAN+rVV10, 0.18 (21%) in optB88-vdW and 0.27 (30%) in RPBE. These are too few for a pass.", "A lower arrangement may exist. A fragment that is no step's reactant has seldom had such a start.", "Of 161 random states and tops on covered faces, a search twice as long from another seed found one lower by over 0.1 eV for 29 (18%), by 1.12 eV at most, and only a higher one for 25. It found one for 1 of the 2 that had none.", "In 14 random cases with no spin in the narrower cells, VASP's r²SCAN+rVV10 gave the saddles' heights over their two ends within 0.008 eV of this program's on average (1.0% of their mean size), and 0.04 eV at worst."], "outcome": "The top is a saddle that was converged on DFT's forces, with a negative curvature along its mode. DFT relaxations from its two sides gave the structures before and after it. Those could stop at 0.05 eV/Å, so either may be a shelf and no true minimum.", "top_above_the_reactants_eV": {"covered": {"rev-vdW-DF2": 0.76, "r²SCAN+rVV10": 0.73, "optB88-vdW": 0.88, "RPBE": 1.13, "range": "0.40 eV, 46% of their mean size (0.15 eV without RPBE)"}, "clean": {"rev-vdW-DF2": 0.59, "r²SCAN+rVV10": 0.56, "optB88-vdW": 0.7, "RPBE": 0.87}}, "top_above_the_free_molecule_eV": {"covered": {"rev-vdW-DF2": 0.09, "r²SCAN+rVV10": 0.06, "optB88-vdW": 0.06, "RPBE": 1.36, "range": "1.30 eV, 331% of their mean size (0.03 eV without RPBE)", "signs": "agree"}, "clean": {"rev-vdW-DF2": -0.24, "r²SCAN+rVV10": -0.45, "optB88-vdW": -0.17, "RPBE": 0.84}}, "top_above_the_products_eV": {"covered": {"rev-vdW-DF2": 0.9, "r²SCAN+rVV10": 0.98, "optB88-vdW": 0.83, "RPBE": 0.85, "range": "0.15 eV, 17% of their mean size (0.15 eV without RPBE)"}, "clean": {"rev-vdW-DF2": 0.85, "r²SCAN+rVV10": 0.95, "optB88-vdW": 0.81, "RPBE": 0.74}}, "reaction_energy_eV": {"covered": {"rev-vdW-DF2": -0.13, "r²SCAN+rVV10": -0.25, "optB88-vdW": 0.06, "RPBE": 0.28, "range": "0.53 eV, 294% of their mean size (0.31 eV without RPBE)", "signs": "differ"}, "clean": {"rev-vdW-DF2": -0.26, "r²SCAN+rVV10": -0.38, "optB88-vdW": -0.11, "RPBE": 0.13}}, "rise_of_the_top_from_the_clean_face_eV": {"rev-vdW-DF2": 0.33, "r²SCAN+rVV10": 0.51, "optB88-vdW": 0.23, "RPBE": 0.52, "range": "0.29 eV, 73% of their mean size (0.28 eV without RPBE)", "signs": "agree"}, "rates": {"about": "By transition-state theory, at kT/h over the highest in free energy of the top and the two sides, with no tunnelling, diffusion or count of equivalent paths. Where two fragments meet, a constant is per site, and is to be multiplied by both coverages. The adsorbate's atoms vibrate harmonically on a rigid slab, with imaginary modes and those under 50 cm⁻¹ raised to that, which understates the entropy of what is loosely bound. They leave out the layer's own vibrations and the entropy of its arrangements.", "°C": [200, 300, 400], "forward": {"rev-vdW-DF2_zero_point_change_to_the_top_eV": -0.15, "rev-vdW-DF2_prefactor_over_the_top_at_300_°C_per_s": "8.1e+11", "log10_rate_constant_per_s": {"rev-vdW-DF2": [5.4, 6.5, 7.4], "r²SCAN+rVV10": [5.8, 6.9, 7.7], "optB88-vdW": [4.1, 5.5, 6.5], "RPBE": [1.5, 3.4, 4.7], "range": [4.3, 3.5, 3.0], "range_without_RPBE": [1.7, 1.4, 1.2]}}, "backward": {"rev-vdW-DF2_zero_point_change_to_the_top_eV": 0.01, "rev-vdW-DF2_prefactor_over_the_top_at_300_°C_per_s": "1.1e+13", "log10_rate_constant_per_s": {"rev-vdW-DF2": [3.3, 5.0, 6.3], "r²SCAN+rVV10": [2.4, 4.3, 5.6], "optB88-vdW": [4.0, 5.6, 6.8], "RPBE": [3.8, 5.5, 6.6], "range": [1.6, 1.3, 1.2], "range_without_RPBE": [1.6, 1.3, 1.2]}}, "from_the_gas": {"about": "Of an ideal gas that is trapped at every collision, and then either leaves or takes this step, on 15 sites a nm². It assumes a free way to where the path begins, which may be a ready hole in the layer, so the real chance may be orders of magnitude lower.", "collisions_per_site_and_s_at_10_Pa": [12000.0, 11000.0, 10000.0], "log10_chance_per_collision_if_the_way_in_is_free": {"rev-vdW-DF2": [-4.6, -4.5, -4.4], "r²SCAN+rVV10": [-4.2, -4.2, -4.2], "optB88-vdW": [-4.2, -4.2, -4.2], "RPBE": [-18.1, -15.7, -14.0], "range": [13.9, 11.5, 9.8], "range_without_RPBE": [0.4, 0.3, 0.2]}}}, "in_rev-vdW-DF2": {"apart": {"CH3CH2OH*": "O to 1 Ru", "CH2CH2OH*": "C to 2 Ru; H to 1 Ru; O to 1 Ru", "H*": "H to 3 Ru"}, "along_the_path": {"before": {"eV_against_the_top_on_the_structures_mesh": -0.75, "parting_C1–H3_Å": 1.11, "bonded": "O to 1 Ru"}, "top": {"eV_against_the_top_on_the_structures_mesh": 0.0, "parting_C1–H3_Å": 1.52, "bonded": "C to 1 Ru; H to 1 Ru; O to 1 Ru"}, "after": {"eV_against_the_top_on_the_structures_mesh": -0.65, "parting_C1–H3_Å": 2.54, "bonded": "C to 1 Ru; H to 3 Ru; O to 1 Ru"}}, "at_the_top": {"bonds_to_the_slab_Å": {"C1–Ru(s)": [2.33], "H3–Ru(s)": [1.7], "O8–Ru(s)": [2.27]}, "own_bonds_Å": {"C1–H2": 1.1, "C1–H4": 1.1, "C1–C5": 1.5, "C5–H6": 1.11, "C5–H7": 1.11, "C5–O8": 1.46, "O8–H9": 0.98}, "bader_charge_e": -0.19, "bader_charges_e": {"C1": -0.15, "H2": 0.0, "H3": -0.03, "H4": 0.04, "C5": 0.43, "H6": 0.0, "H7": 0.01, "O8": -1.05, "H9": 0.54}, "work_function_eV": {"the_layer_alone": 3.68, "with_it": 3.69}, "wavenumbers_cm-1": "979i 89 124 150 215 257 323 359 478 550 656 848 945 1011 1048 1142 1190 1231 1354 1391 1422 1730 2798 2901 2935 3012 3456", "to_the_nearest_spectators_Å": ["H4–H(l) 2.02", "H6–H(l) 2.66", "O8–H(l) 2.68"], "structure_Å": "C1 0.00 0.00 2.27; H2 -0.86 0.19 2.93; H3 -0.89 0.70 1.24; H4 0.23 -1.07 2.33; C5 1.20 0.81 2.68; H6 2.13 0.34 2.29; H7 1.28 0.90 3.78; O8 1.10 2.16 2.14; H9 1.96 2.62 2.25; Ru(s) -0.19 -0.15 -0.05; Ru(s) 1.13 2.22 -0.13; H(l) -1.39 -2.25 2.54; H(l) 4.76 -0.04 2.51; H(l) 0.19 4.65 2.50"}}, "notes": ["Some of the clean face's values are from a cell of another width.", "In RPBE the reactant lies above the free molecule at this structure, so barriers and rates from that state mean little there."], "doubts": ["The barrier to getting through the layer from the gas has no estimate here, and may be what limits this step."], "run_times": ["a search for a fragment's layers with the learned potential PET-MAD (226 atoms): 4,389 s on 16 vCPUs (AMD EPYC).", "anneals by molecular dynamics, and relaxations with a learned potential, and not DFT (142 atoms): 111 s on one shared H100.", "relaxations with a learned potential, and not DFT (142 atoms): 1 s on one shared H100.", "rev-vdW-DF2 relaxation of a slab in our DFT code, 4 runs (142 atoms): 220 to 379 s each on 16 vCPUs (AMD EPYC).", "rev-vdW-DF2 single point on a slab in our DFT code, with a search for lower electronic states, 4 runs (142 to 151 atoms): 122 to 1,234 s each on 16 vCPUs (AMD EPYC, Intel Xeon).", "a search for a fragment's poses with the learned potential PET-MAD (109 atoms): 677 s on 16 vCPUs (AMD EPYC).", "a search for a step's saddles with the learned potential PET-MAD, 2 runs (109 to 151 atoms): 1,045 to 2,626 s each on 16 vCPUs (Intel Xeon).", "a search for a fragment's poses among spectators with the learned potential PET-MAD (151 atoms): 637 s on 16 vCPUs (Intel Xeon).", "rev-vdW-DF2 search for a saddle and its ends in our DFT code, with the learned potential PET-MAD choosing the steps (151 atoms): 2,939 s on 16 vCPUs (Intel Xeon).", "r²SCAN+rVV10 single point on a slab in our DFT code, with a search for lower electronic states, 2 runs (142 to 151 atoms): 315 to 384 s each on 16 vCPUs (AMD EPYC).", "optB88-vdW single point on a slab in our DFT code, with a search for lower electronic states, 2 runs (142 to 151 atoms): 118 to 143 s each on 16 vCPUs (Intel Xeon).", "RPBE single point on a slab in our DFT code, with a search for lower electronic states, 2 runs (142 to 151 atoms): 80 to 170 s each on 16 vCPUs (AMD EPYC, Intel Xeon).", "rev-vdW-DF2 force constants of an adsorbate by finite differences in our DFT code, 2 runs (151 atoms): 2,699 to 3,923 s each on 16 vCPUs (Intel Xeon)."]}